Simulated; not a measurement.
{"formula": "BiIrS", "space_group": "P2_13", "property": "electric field gradients and quadrupole couplings", "method": {"name": "r²SCAN", "program": "dft", "known_error": "These runs use's own PAW data, which differ from the ground state's."}, "notes": ["Spin–orbit coupling is left out, which can move the gradients at and beside Bi and Ir. In our tests it moved some heavy elements' by next to nothing, and Bi's in Bi₂Se₃ by over half.", "The remaining notes are on the crystal's structure and ground state.", "Without spin–orbit coupling, the gap in r²SCAN of a compound of Pb, Bi or Po can be far wider than the real one, as it is in PbTe and Bi₂Te₃.", "With spin–orbit coupling a gap in r²SCAN is usually too narrow, so it needn't be nearer the real one than the gap without."], "structure": {"cell": {"a": 6.185}, "sites": [["Bi", "4a", 0.3713, 0.3713, 0.3713], ["Ir", "4a", 0.0217, 0.0217, 0.0217], ["S", "4a", 0.6176, 0.6176, 0.6176]], "relaxed_in": "r²SCAN", "starting_structure": "a calculated one from the Materials Project"}, "values": {"sites": {"Bi": {"Vzz_1e21_V_per_m2": 103, "asymmetry": 0.0, "Vzz_axis": "along ⟨111⟩ (towards a neighbouring S)", "isotope": "209Bi", "quadrupole_coupling_size_MHz": 1054, "highest_NQR_line_MHz": 176}, "Ir": {"Vzz_1e21_V_per_m2": -1.96, "asymmetry": 0.0, "isotope": "191Ir", "quadrupole_coupling_size_MHz": 38.6, "highest_NQR_line_MHz": 19.3}, "S": {"Vzz_1e21_V_per_m2": -0.67, "asymmetry": 0.0, "isotope": "33S", "quadrupole_coupling_size_MHz": 1.12, "highest_NQR_line_MHz": 0.561}}}, "ground_state": {"method": "r²SCAN", "program": "dft", "energy_above_hull_meV_per_atom": 0, "magnetic_order": "none"}, "notes_on_the_results": {"notes": ["The gradients are for atoms at rest. Vzz is the tensor's principal value of largest size. A coupling is the size of eQVzz/h, for the isotope's tabulated quadrupole moment Q (Stone, IAEA, INDC(NDS)-0833, 2021, and for Bi arXiv:2503.19488).", "Among the atoms of Bi, Vzz lies along 4 different directions.", "By Löwdin's projections in the DFT code, Bi's p orbital along the axis of Vzz holds 0.71 electrons, and the two across it 1.12 each on average. These counts move charge from anions to cations, so they compare only between sites with like neighbours, and to about 0.03 electron. In our tests such counts followed large changes of a gradient, but not always those of about 10%.", "The gradient at Ir is less sure than the known error says."]}, "run_times": {"this_property": ["r²SCAN single point with electric field gradients (12 atoms, 250 k-points): 17 s on 4 vCPUs (Intel Xeon).", "r²SCAN single point (12 atoms, 250 k-points): 21 s on 4 vCPUs (AMD EPYC).", "Together these used 2.5 vCPU-minutes."]}}